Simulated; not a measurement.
{"series": "Ions by the loss of X from CX3, in the gas", "what_changes": "the ligand X", "about": "These values are gathered from the members' own records, and the series may have further members that aren't given here. A pair of members is compared in the methods that have both. The methods disagree on it if two put it in opposite orders, each by more than any stated margin, and it's otherwise too close to tell if one is within that margin. Signs are counted likewise. A percentage is null where the mean size is within the margin. Agreement between methods doesn't show that they're right.", "quantities": [{"quantity": "the threshold at 0 K of dissociative attachment, with the electron on what is lost, in eV", "methods_and_checks": ["A threshold is the least energy that an electron has to bring for the parts at rest, with no barrier or resonance calculated, and a negative one means that the step gives out energy. Single points in PySCF, in a triple-zeta basis with diffuse functions (quadruple zeta for CCSD(T)), on ωB97X-D3(BJ) structures, with a shared spin–orbit shift and, unless the value is vertical, zero-point energy. A member may never have been made. Each ion has the lowest form that any start reached. Other isomers weren't searched for, and may lie lower. Thresholds of attachment aren't checked against measurements."], "members": [{"member": "e⁻ + CH3 → CH2 + H⁻ (X = H)", "ωB97M-V": 3.95, "PBE0-D3(BJ)": 4.04, "r²SCAN-D4": 3.94, "B2GP-PLYP-D3(BJ)": 4.16, "CCSD(T)": 3.98}, {"member": "e⁻ + CF3 → CF2 + F⁻ (X = F)", "ωB97M-V": 0.2, "PBE0-D3(BJ)": 0.64, "r²SCAN-D4": 0.69, "B2GP-PLYP-D3(BJ)": 0.31, "CCSD(T)": 0.2}, {"member": "e⁻ + CBr3 → CBr2 + Br⁻ (X = Br)", "ωB97M-V": -1.0, "PBE0-D3(BJ)": -0.74, "r²SCAN-D4": -0.85, "B2GP-PLYP-D3(BJ)": -0.87, "CCSD(T)": -1.04}, {"member": "e⁻ + CI3 → CI2 + I⁻ (X = I)", "ωB97M-V": -1.05, "PBE0-D3(BJ)": -0.88, "r²SCAN-D4": -1.05, "B2GP-PLYP-D3(BJ)": -0.92, "CCSD(T)": -1.13}], "agreement": {"margin": 0.05, "all methods": {"on_each_member's_sign": {"agree": 4, "disagree": 0}, "on_each_pair's_order": {"agree": 5, "disagree": 0, "too_close_to_tell": 1}}, "PBE0-D3(BJ) against ωB97M-V": {"on_each_member's_sign": {"agree": 4, "disagree": 0}, "on_each_pair's_order": {"agree": 5, "disagree": 0, "too_close_to_tell": 1}, "mean_difference": 0.24, "mean_absolute_difference_as_percent_of_the_mean_size": 15.5, "mean_absolute_difference_in_changes_between_members_as_percent_of_their_mean_size": 7.0}, "r²SCAN-D4 against ωB97M-V": {"on_each_member's_sign": {"agree": 4, "disagree": 0}, "on_each_pair's_order": {"agree": 5, "disagree": 0, "too_close_to_tell": 1}, "mean_difference": 0.157, "mean_absolute_difference_as_percent_of_the_mean_size": 10.5, "mean_absolute_difference_in_changes_between_members_as_percent_of_their_mean_size": 10.2}, "B2GP-PLYP-D3(BJ) against ωB97M-V": {"on_each_member's_sign": {"agree": 4, "disagree": 0}, "on_each_pair's_order": {"agree": 5, "disagree": 0, "too_close_to_tell": 1}, "mean_difference": 0.145, "mean_absolute_difference_as_percent_of_the_mean_size": 9.4, "mean_absolute_difference_in_changes_between_members_as_percent_of_their_mean_size": 1.9}, "CCSD(T) against ωB97M-V": {"on_each_member's_sign": {"agree": 4, "disagree": 0}, "on_each_pair's_order": {"agree": 5, "disagree": 0, "too_close_to_tell": 1}, "mean_difference": -0.0225, "mean_absolute_difference_as_percent_of_the_mean_size": 2.4, "mean_absolute_difference_in_changes_between_members_as_percent_of_their_mean_size": 2.3}}}, {"quantity": "the threshold at 0 K of dissociative ionisation, in eV", "methods_and_checks": ["A threshold is the least energy that an electron has to bring for the parts at rest, with no barrier or resonance calculated, and a negative one means that the step gives out energy. Single points in PySCF, in a triple-zeta basis with diffuse functions (quadruple zeta for CCSD(T)), on ωB97X-D3(BJ) structures, with a shared spin–orbit shift and, unless the value is vertical, zero-point energy. A member may never have been made. Each ion has the lowest form that any start reached. Other isomers weren't searched for, and may lie lower. The check that follows covers only the members that are marked as within it. On 16 measured thresholds of dissociative ionisation (of halomethanes, three hydrides and three carbonyls), ωB97M-V is off by a mean of 0.25 eV (2.1%), which passes the limit of 3% that was set beforehand, as do its trends."], "members": [{"member": "e⁻ + CH3 → CH2⁺ + H + 2 e⁻ (X = H)", "ωB97M-V": 14.99, "PBE0-D3(BJ)": 15.1, "r²SCAN-D4": 15.22, "B2GP-PLYP-D3(BJ)": 14.92, "CCSD(T)": 15.04}, {"member": "e⁻ + CF3 → CF2⁺ + F + 2 e⁻ (X = F)", "ωB97M-V": 14.93, "PBE0-D3(BJ)": 14.99, "r²SCAN-D4": 15.0, "B2GP-PLYP-D3(BJ)": 14.91, "CCSD(T)": 14.96}, {"member": "e⁻ + CBr3 → CBr2⁺ + Br + 2 e⁻ (X = Br)", "ωB97M-V": 11.04, "PBE0-D3(BJ)": 11.15, "r²SCAN-D4": 11.05, "B2GP-PLYP-D3(BJ)": 11.01, "CCSD(T)": 11.06}, {"member": "e⁻ + CI3 → CI2⁺ + I + 2 e⁻ (X = I)", "ωB97M-V": 10.06, "PBE0-D3(BJ)": 10.1, "r²SCAN-D4": 9.92, "B2GP-PLYP-D3(BJ)": 10.0, "CCSD(T)": 9.96}], "agreement": {"margin": 0.05, "all methods": {"on_each_member's_sign": {"agree": 4, "disagree": 0}, "on_each_pair's_order": {"agree": 5, "disagree": 0, "too_close_to_tell": 1}}, "PBE0-D3(BJ) against ωB97M-V": {"on_each_member's_sign": {"agree": 4, "disagree": 0}, "on_each_pair's_order": {"agree": 6, "disagree": 0}, "mean_difference": 0.08, "mean_absolute_difference_as_percent_of_the_mean_size": 0.6, "mean_absolute_difference_in_changes_between_members_as_percent_of_their_mean_size": 1.4}, "r²SCAN-D4 against ωB97M-V": {"on_each_member's_sign": {"agree": 4, "disagree": 0}, "on_each_pair's_order": {"agree": 6, "disagree": 0}, "mean_difference": 0.0425, "mean_absolute_difference_as_percent_of_the_mean_size": 0.9, "mean_absolute_difference_in_changes_between_members_as_percent_of_their_mean_size": 6.3}, "B2GP-PLYP-D3(BJ) against ωB97M-V": {"on_each_member's_sign": {"agree": 4, "disagree": 0}, "on_each_pair's_order": {"agree": 5, "disagree": 0, "too_close_to_tell": 1}, "mean_difference": -0.045, "mean_absolute_difference_as_percent_of_the_mean_size": 0.4, "mean_absolute_difference_in_changes_between_members_as_percent_of_their_mean_size": 1.0}, "CCSD(T) against ωB97M-V": {"on_each_member's_sign": {"agree": 4, "disagree": 0}, "on_each_pair's_order": {"agree": 6, "disagree": 0}, "mean_difference": 0.0, "mean_absolute_difference_as_percent_of_the_mean_size": 0.4, "mean_absolute_difference_in_changes_between_members_as_percent_of_their_mean_size": 2.5}}}, {"quantity": "the threshold at 0 K of dissociative attachment, with the electron on what remains, in eV", "methods_and_checks": ["A threshold is the least energy that an electron has to bring for the parts at rest, with no barrier or resonance calculated, and a negative one means that the step gives out energy. Single points in PySCF, in a triple-zeta basis with diffuse functions (quadruple zeta for CCSD(T)), on ωB97X-D3(BJ) structures, with a shared spin–orbit shift and, unless the value is vertical, zero-point energy. A member may never have been made. Each ion has the lowest form that any start reached. Other isomers weren't searched for, and may lie lower. Thresholds of attachment aren't checked against measurements."], "members": [{"member": "e⁻ + CH3 → CH2⁻ + H (X = H)", "ωB97M-V": 4.06, "PBE0-D3(BJ)": 4.08, "r²SCAN-D4": 4.09, "B2GP-PLYP-D3(BJ)": 4.11, "CCSD(T)": 4.07}, {"member": "e⁻ + CF3 → CF2⁻ + F (X = F)", "ωB97M-V": 3.38, "PBE0-D3(BJ)": 3.54, "r²SCAN-D4": 3.54, "B2GP-PLYP-D3(BJ)": 3.42, "CCSD(T)": 3.41}, {"member": "e⁻ + CBr3 → CBr2⁻ + Br (X = Br)", "ωB97M-V": 0.35, "PBE0-D3(BJ)": 0.51, "r²SCAN-D4": 0.38, "B2GP-PLYP-D3(BJ)": 0.41, "CCSD(T)": 0.3}, {"member": "e⁻ + CI3 → CI2⁻ + I (X = I)", "ωB97M-V": -0.34, "PBE0-D3(BJ)": -0.22, "r²SCAN-D4": -0.4, "B2GP-PLYP-D3(BJ)": -0.21, "CCSD(T)": -0.38}], "agreement": {"margin": 0.05, "all methods": {"on_each_member's_sign": {"agree": 4, "disagree": 0}, "on_each_pair's_order": {"agree": 6, "disagree": 0}}, "PBE0-D3(BJ) against ωB97M-V": {"on_each_member's_sign": {"agree": 4, "disagree": 0}, "on_each_pair's_order": {"agree": 6, "disagree": 0}, "mean_difference": 0.115, "mean_absolute_difference_as_percent_of_the_mean_size": 5.7, "mean_absolute_difference_in_changes_between_members_as_percent_of_their_mean_size": 2.8}, "r²SCAN-D4 against ωB97M-V": {"on_each_member's_sign": {"agree": 4, "disagree": 0}, "on_each_pair's_order": {"agree": 6, "disagree": 0}, "mean_difference": 0.04, "mean_absolute_difference_as_percent_of_the_mean_size": 3.4, "mean_absolute_difference_in_changes_between_members_as_percent_of_their_mean_size": 4.1}, "B2GP-PLYP-D3(BJ) against ωB97M-V": {"on_each_member's_sign": {"agree": 4, "disagree": 0}, "on_each_pair's_order": {"agree": 6, "disagree": 0}, "mean_difference": 0.07, "mean_absolute_difference_as_percent_of_the_mean_size": 3.4, "mean_absolute_difference_in_changes_between_members_as_percent_of_their_mean_size": 1.7}, "CCSD(T) against ωB97M-V": {"on_each_member's_sign": {"agree": 4, "disagree": 0}, "on_each_pair's_order": {"agree": 6, "disagree": 0}, "mean_difference": -0.0125, "mean_absolute_difference_as_percent_of_the_mean_size": 1.6, "mean_absolute_difference_in_changes_between_members_as_percent_of_their_mean_size": 1.8}}}]}